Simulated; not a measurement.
{"step": "CH2CHC* → CHCHC* + H*", "face": "Mo₅Si₃(110)", "about": "Part of a network of reactions for the thermal atomic layer deposition of Mo5Si3 on itself. The slab was cut from the crystal at rev-vdW-DF2's lattice (a = 9.661, c = 4.905 Å), and is 6.8 Å thick, with its lowest 39% of atoms held and Si outermost. In rev-vdW-DF2 it had the lowest surface energy of 18 endings of 3 low-index faces that aren't polar, each in its smallest cell, at chemical potentials midway between those of the film's equilibria with its two neighbouring solids. In rev-vdW-DF2's tests of this slab with Cl, CO and an adatom, a finer k-mesh than the energies' moved an energy of adsorption by up to 0.01 eV (0.7%), a wider cell (where the site was the same) by 0.010 eV (0.5%), and more held layers by 0.11 eV (5.8%), where the percentages are of those energies' mean size.", "method": "Plane-wave PAW DFT in our DFT code. rev-vdW-DF2 made the structures and vibrations, from starts that learned potentials proposed, and r²SCAN+rVV10, optB88-vdW and RPBE are single points on those structures. optB88-vdW is close kin to rev-vdW-DF2, so their agreement shows little, and RPBE has no dispersion, so it binds large fragments too weakly. A star marks what is adsorbed. Each fragment is alone in its cell on a clean face, where a film that grows is crowded and rough. Energies are electronic, with no zero-point energy unless they say so. The slab is Mo30Si24, with its lowest 21 atoms held, in a cell of 1.01 nm² by 22.5 Å, with a dipole correction. Its k-mesh is 2×2 shifted for structures and 3×3 for energies, which are extrapolated from a Gaussian smearing of 0.2 eV. Each energy had a search for lower electronic states. rev-vdW-DF2's also tested for a magnet, and the other methods have spin only where it found one. Wavenumbers are with the slab held still, so by the reduced mass the stretch of a bond to one of its atoms is too low, by up to about half where that atom is much the lighter. Reactants and products are each at their lowest found, and apart, from runs that aren't among those timed here. Atoms count as bonded within 1.22 times the sum of their covalent radii plus 0.1 Å, and hollows of different stacking aren't told apart.", "search": "The learned potential PET-MAD began 18 scans and 40 guesses with the bonds half made, and refined the lowest, which it also tried at 24 other places. Another learned potential climbed from 32 copies of the lowest tops. DFT tried 3 of the lowest paths, and a lower one may exist. Moves between sites and conformers are taken to be faster than the step. One calculator jumped between all these structures, which is the likely cause of any warning on its trajectory's energy.", "known_errors": ["Against 15 barriers of small molecules on Ru, Rh, Ir and NiAl, derived from measurements (three are those of functionals that match molecular beams, one of them RPBE), the mean absolute error was 0.41 eV (46% of the mean size) in rev-vdW-DF2, 0.50 (55%) in r²SCAN+rVV10, 0.35 (39%) in optB88-vdW and 0.16 (18%) in RPBE. On average rev-vdW-DF2 put the 7 from the gas 0.56 eV (77%) too low, the 5 splittings on the surface 0.29 eV (31%) too low and the 3 recombinations 0.28 eV (22%) too high. In rev-vdW-DF2, 29 differences between them of over 0.2 eV (0.87 on average) were 58% off, and 86% had the right sign. So rev-vdW-DF2 missed our pass mark (0.2 eV and 25%, with differences under 50% off and 85% right in sign). RPBE met it. Trends between faces are barely tested. No measured case had a halogen, a precursor or a large ligand, or was on Mo or a silicide.", "A random 162 steps were searched again on PET-MAD alone, about three times as hard and from another seed. In rev-vdW-DF2 its top was over 0.1 eV lower (about 14% of a typical barrier) in 24, and that much higher in 11. Only 10 of the lower ones were converged saddles that lead to the products, and those were at most 0.5 eV lower.", "As a test of the program alone, VASP made r²SCAN+rVV10 single points on the same structures for 1099 steps of smaller fragments without spin. Its barriers differed from our DFT code's by a mean 0.004 eV (0.6% of their mean size), and by at most 0.03."], "outcome": "The top is a saddle that was converged on DFT's forces, with a negative curvature along its mode. DFT relaxations from its two sides gave the structures before and after it. Those could stop at 0.05 eV/Å, so either may be a shelf and no true minimum.", "top_above_the_reactants_eV": {"rev-vdW-DF2": 1.37, "r²SCAN+rVV10": 1.42, "optB88-vdW": 1.45, "RPBE": 1.43, "range": "0.08 eV, 6% of their mean size (0.08 eV without RPBE)"}, "reaction_energy_eV": {"rev-vdW-DF2": 0.21, "r²SCAN+rVV10": 0.14, "optB88-vdW": 0.23, "RPBE": 0.28, "range": "0.14 eV, 65% of their mean size (0.09 eV without RPBE)", "signs": "agree"}, "rates": {"about": "By transition-state theory, at kT/h over the highest in free energy of the top and the two sides, with no tunnelling, diffusion or count of equivalent paths. Where two fragments meet, a constant is per site, and is to be multiplied by both coverages. The adsorbate's atoms vibrate harmonically on a rigid slab, with imaginary modes and those under 50 cm⁻¹ raised to that, which understates the entropy of what is loosely bound.", "°C": [200, 300, 400], "forward": {"rev-vdW-DF2_zero_point_change_to_the_top_eV": -0.17, "rev-vdW-DF2_prefactor_over_the_top_at_300_°C_per_s": "8.0e+12", "log10_rate_constant_per_s": {"rev-vdW-DF2": [0.1, 2.4, 4.0], "r²SCAN+rVV10": [-0.5, 1.9, 3.6], "optB88-vdW": [-0.8, 1.7, 3.4], "RPBE": [-0.6, 1.8, 3.5], "range": [0.9, 0.7, 0.6], "range_without_RPBE": [0.9, 0.7, 0.6]}}, "backward": {"rev-vdW-DF2_zero_point_change_to_the_top_eV": -0.06, "rev-vdW-DF2_prefactor_over_the_top_at_300_°C_per_s": "9.8e+12", "log10_rate_constant_per_s": {"rev-vdW-DF2": [1.3, 3.4, 4.8], "r²SCAN+rVV10": [0.0, 2.3, 4.0], "optB88-vdW": [0.7, 2.9, 4.4], "RPBE": [1.4, 3.5, 5.0], "range": [1.4, 1.2, 1.0], "range_without_RPBE": [1.3, 1.1, 0.8]}}}, "in_rev-vdW-DF2": {"apart": {"CH2CHC*": "C to 2 Mo and 1 Si; C to 1 Mo; C to 1 Si", "CHCHC*": "C to 2 Mo and 1 Si; C to 1 Mo; C to 1 Mo and 1 Si", "H*": "H to 2 Mo"}, "along_the_path": {"before": {"eV_against_the_top_on_the_structures_mesh": -1.12, "parting_C4–H5_Å": 1.11, "bonded": "C to 1 Mo and 2 Si; C to 1 Mo; C to 2 Mo"}, "top": {"eV_against_the_top_on_the_structures_mesh": 0.0, "parting_C4–H5_Å": 1.83, "bonded": "C to 1 Mo and 2 Si; C to 1 Mo; C to 2 Mo; H to 1 Mo"}, "after": {"eV_against_the_top_on_the_structures_mesh": -0.27, "parting_C4–H5_Å": 2.56, "bonded": "C to 1 Mo and 2 Si; C to 1 Mo; C to 2 Mo; H to 1 Mo and 1 Si"}}, "at_the_top": {"bonds_to_the_slab_Å": {"C1–Si(s)": [1.88, 1.88], "C1–Mo(s)": [2.3], "C2–Mo(s)": [2.22], "C4–Mo(s)": [2.2, 2.24], "H5–Mo(s)": [1.77]}, "own_bonds_Å": {"C1–C2": 1.44, "C2–H3": 1.1, "C2–C4": 1.45, "C4–H6": 1.1}, "bader_charge_e": -2.08, "bader_charges_e": {"C1": -1.52, "C2": -0.1, "H3": 0.05, "C4": -0.42, "H5": -0.14, "H6": 0.05}, "work_function_eV": {"clean": 4.92, "with_it": 4.67}, "d_band_centre_of_the_bonded_atoms_when_clean_eV": -0.32, "largest_move_of_a_slab_atom_Å": 0.22, "wavenumbers_cm-1": "875i 203 314 408 477 526 540 577 654 755 825 1069 1100 1193 1280 1647 2942 2962", "structure_Å": "C1 0.00 0.00 1.00; C2 -1.19 -0.78 1.21; H3 -2.11 -0.22 1.44; C4 -1.30 -2.17 0.82; H5 -3.09 -2.52 0.86; H6 -0.63 -2.90 1.31; Mo(s) -0.75 -0.93 -0.96; Si(s) -0.18 1.60 0.03; Si(s) 1.60 -0.27 0.05; Mo(s) -2.61 -2.87 -0.80"}}, "run_times": ["a search for a fragment's poses with the learned potential PET-MAD (60 atoms): 271 s on 16 vCPUs (Intel Xeon).", "a search for a step's saddles with the learned potential PET-MAD (60 atoms): 830 s on 16 vCPUs (Intel Xeon).", "rev-vdW-DF2 search for a saddle and its ends in our DFT code, with the learned potential PET-MAD choosing the steps (60 atoms): 763 s on 16 vCPUs (Intel Xeon).", "rev-vdW-DF2 relaxation of a slab in our DFT code (54 atoms): 20 s on 16 vCPUs (AMD EPYC).", "rev-vdW-DF2 single point on a slab in our DFT code, with a search for lower electronic states, 3 runs (54 to 60 atoms): 14 to 130 s each on 16 vCPUs (AMD EPYC, Intel Xeon).", "r²SCAN+rVV10 single point on a slab in our DFT code, with a search for lower electronic states, 2 runs (54 to 60 atoms): 65 to 105 s each on 16 vCPUs (AMD EPYC, Intel Xeon).", "optB88-vdW single point on a slab in our DFT code, with a search for lower electronic states, 2 runs (54 to 60 atoms): 19 to 96 s each on 16 vCPUs (AMD EPYC, Intel Xeon).", "RPBE single point on a slab in our DFT code, with a search for lower electronic states, 2 runs (54 to 60 atoms): 16 to 114 s each on 16 vCPUs (AMD EPYC, Intel Xeon).", "searches for saddles and their ends with a learned potential, and not DFT (60 atoms): 13 s on one shared H100.", "rev-vdW-DF2 force constants of an adsorbate by finite differences in our DFT code (60 atoms): 808 s on 16 vCPUs (Intel Xeon)."]}